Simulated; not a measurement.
{"formula": "Co2ZrIn", "space_group": "P6_3/mmc", "property": "altermagnetism and spin splitting", "method": {"name": "r²SCAN", "program": "dft", "known_error": "Its classing of a given order agreed with a second analysis for all 137 antiferromagnets in our tests, so it is as sure as the calculated order and structure."}, "notes": ["In the calculated order, spins are parallel out to 2.26 Å, and opposed in 1/3 of the Co–Co pairs at 2.98 Å. The real crystal's pattern can be another.", "The remaining notes are on the crystal's structure and ground state.", "r²SCAN puts the magnetic metals Cr, Fe and Co too low in energy beside many of their compounds, so one that has been made can seem unstable, most of all where that element is among its competing phases.", "r²SCAN can give a metal moments that are too large, or that the real one lacks, and can choose the wrong order."], "caution": "The crystal's structure or ground state is in some doubt; see the notes after the results.", "values": {"is_altermagnet": false, "largest_spin_moment_within_a_sphere_μB": 1.44, "best_other_order_less_best_altermagnet_meV_per_magnetic_atom": -114}, "structure": {"cell": {"a": 4.423, "c": 7.609}, "sites": [["Co", "4f", "1/3", "2/3", 0.6013], ["Zr", "2a", 0, 0, 0], ["In", "2c", "1/3", "2/3", 0.25]], "relaxed_in": "r²SCAN", "starting_structure": "a calculated one from the Open Quantum Materials Database"}, "ground_state": {"method": "r²SCAN", "program": "dft", "energy_above_hull_meV_per_atom": 79, "magnetic_order": "antiferromagnetic"}, "notes_on_the_results": {"notes": ["It isn't an altermagnet, since a translation takes one spin's atoms to the other's, which makes the two spins' bands the same at every k-point. Of the orders that were searched, the best altermagnet lies 114 meV per Co higher. That compares the best order of each sort on the structure and k-points of the search's rougher runs, and so leaves out what each gains by relaxing.", "The remaining notes are on the crystal's structure and ground state.", "The crystal lies 79 meV per atom above another structure of this formula, one from the Materials Project in space group Fm-3m.", "In its magnetic order, a distortion strains the crystal by up to 0.7% and shifts atoms by up to 0.02 Å, which is averaged out in the structure that is given."]}}